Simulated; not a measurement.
{"fragment": "MoO2F2", "formula": "MoO2F2", "covered_by": "O*, 12 in the cell, or 10.7 a nm²", "face": "Mo(110)", "about": "Part of a network of reactions for the thermal atomic layer deposition of Mo on itself. The slab was cut from the crystal at rev-vdW-DF2's lattice (a = 3.149 Å), and is 6.7 Å thick, with its lowest 50% of atoms held. In rev-vdW-DF2's tests of this slab with Cl, CO and an adatom, a finer k-mesh than the energies' moved an energy of adsorption by up to 0.03 eV (1.5%), a wider cell (where the site was the same) by 0.02 eV (0.8%), and more held layers by 0.02 eV (0.9%), where the percentages are of those energies' mean size. ", "method": "Plane-wave PAW DFT in our DFT code. rev-vdW-DF2 made the structures and vibrations, from starts that learned potentials proposed, and r²SCAN+rVV10, optB88-vdW and RPBE are single points on those structures. optB88-vdW is close kin to rev-vdW-DF2, so their agreement shows little. RPBE has no dispersion, so it binds large fragments too weakly, to the slab and to each other. A star marks what is adsorbed. Energies are electronic, with no zero-point energy unless they say so. PET-MAD ran with D3 dispersion. The slab is Mo64, with its lowest 32 atoms held, in a cell of 1.12 nm² by 25 Å, with a dipole correction. Its k-mesh is 2×2 shifted for structures and 3×3 for energies, which are extrapolated from a Gaussian smearing of 0.2 eV. Each energy had a search for lower electronic states. rev-vdW-DF2's also tested for a magnet, and the other methods have spin only where it found one. In a bond or a structure the slab's atoms are marked (s) and the layer's (l), and z is from the slab's highest atom under the layer alone. Atoms count as bonded within 1.22 times the sum of their covalent radii plus 0.1 Å, and hollows of different stacking aren't told apart. Wavenumbers are with the slab held still, so by the reduced mass the stretch of a bond to one of its atoms is too low, by up to about half where that atom is much the lighter. The layer is held still too, so the stretch of a heavy atom's bond to one of its light atoms can be several times too low. The layer's copies are spectators, and whatever the equation names is added to them. Every structure has that same count, which stay whole on the slab but are arranged anew, and its energy is taken against the layer alone, as its own search arranged it, which needn't be the lowest way. What is added can squeeze the spectators into the rest of a small cell, which can cost more than on a wide face at this coverage. Only a metal atom that is added, bare or in a complex, may bond to spectators, and not if one of its ligands is their like. Any other bond to one counts as another species, and so as another step. Whether such a layer would form, or last at a process's temperature, isn't tested here.", "the_layer_alone_in_rev-vdW-DF2": {"copies_by_their_bonds": {"O to 3 Mo": 11, "O to 4 Mo": 1}}, "known_errors": ["Against 9 binding energies of H, O and small molecules on Ru, Rh and Ir, derived from measurements, the mean absolute error was 0.33 eV (29% of the mean size) in rev-vdW-DF2, 0.49 (43%) in r²SCAN+rVV10, 0.33 (29%) in optB88-vdW and 0.29 (25%) in RPBE. In rev-vdW-DF2, all of them were too strong. RPBE's error is mostly that of NH₃ and two alkanes, which it binds too weakly or not at all. In rev-vdW-DF2, 7 differences between them of over 0.2 eV (0.61 on average) were 25% off, and 100% had the right sign. So rev-vdW-DF2 missed our pass mark (0.2 eV and 25%, with differences under 50% off and 85% right in sign). Trends between faces are barely tested. No measured case had a halogen, a precursor or a large ligand, or was on Mo or a compound.", "In all 26 whole reactions that were checked against tabulated enthalpies (of metal halides, carbonyls and RuO₄), all four methods put the way from the gaseous precursor to the film too far uphill, by a mean 1.6 to 1.9 eV a molecule (47% to 57% of the mean size). Their spread doesn't show this error, and how it's shared among the steps is unknown.", "That check is of clean faces. Among spectators only two values were checked, water's binding among O on Ru and CO's barrier to burning among O on Rh (with 0.44 of a layer, against the measured 0.5), and the mean absolute error was 0.18 eV (20% of the mean size) in rev-vdW-DF2, 0.33 (37%) in r²SCAN+rVV10, 0.18 (21%) in optB88-vdW and 0.27 (30%) in RPBE. These are too few for a pass.", "A lower arrangement may exist. A fragment that is no step's reactant has seldom had such a start.", "Of 161 random states and tops on covered faces, a search twice as long from another seed found one lower by over 0.1 eV for 29 (18%), by 1.12 eV at most, and only a higher one for 25. It found one for 1 of the 2 that had none.", "In 14 random cases with no spin in the narrower cells, VASP's r²SCAN+rVV10 gave the saddles' heights over their two ends within 0.008 eV of this program's on average (1.0% of their mean size), and 0.04 eV at worst."], "search": "The learned potential PET-MAD relaxed 56 starts, and then 32 changes to the lowest. The starts brought the free molecule down onto the layer or into a hole in it, or took its poses from the clean face, so a lower form may lie behind a barrier. Some were set aside, as it bonded to a spectator (28 starts). Another learned potential relaxed the lowest again. DFT relaxed 6 of the proposed structures.", "reaction": "MoO2F2(g) → MoO2F2*", "its_energy_eV": {"covered": {"rev-vdW-DF2": -2.51, "r²SCAN+rVV10": -2.95, "optB88-vdW": -2.49, "RPBE": -0.78, "range": "2.17 eV, 99% of their mean size (0.46 eV without RPBE)", "signs": "agree"}, "clean": {"rev-vdW-DF2": -4.05, "r²SCAN+rVV10": -4.54, "optB88-vdW": -4.08, "RPBE": -2.51}}, "rise_from_the_clean_face_eV": {"rev-vdW-DF2": 1.54, "r²SCAN+rVV10": 1.59, "optB88-vdW": 1.59, "RPBE": 1.73, "range": "0.19 eV, 12% of their mean size (0.05 eV without RPBE)", "signs": "agree"}, "entrance": "PET-MAD pressed the molecule through the layer onto the slab and lifted it off in several ways, and DFT relaxed only the highest point of the lowest one or two, with the height of its centre held and springs that keep its bonds from stretching far, which can raise it. A point whose layer then moved by over 0.8 Å is passed over, so the easiest way in may be lower. It lay 2.9 Å from the slab, and at -0.09 eV against the free molecule in rev-vdW-DF2. So no clear barrier over the gas was seen, but the potential may hide one further in.", "in_rev-vdW-DF2": {"bonded": "Mo to 4 Mo; O to 2 Mo; O to 3 Mo", "bonded_on_the_clean_face": "Mo to 4 Mo; O to 3 Mo (×2)", "bonds_to_the_slab_Å": {"Mo1–Mo(s)": [2.73, 2.73, 2.91, 3.12], "O4–Mo(s)": [2.12, 2.12], "O5–Mo(s)": [2.04, 2.15, 2.17]}, "own_bonds_Å": {"Mo1–F2": 1.86, "Mo1–F3": 1.85, "Mo1–O4": 1.92, "Mo1–O5": 2.13}, "bader_charge_e": -1.44, "bader_charges_e": {"Mo1": 1.79, "F2": -0.58, "F3": -0.55, "O4": -1.01, "O5": -1.08}, "work_function_eV": {"the_layer_alone": 5.94, "with_it": 6.54}, "wavenumbers_cm-1": "69 96 119 135 148 197 225 337 385 411 447 523 558 634 664", "to_the_nearest_spectators_Å": ["O4–O(l) 2.80", "O5–O(l) 2.90", "Mo1–O(l) 3.15"], "structure_Å": "Mo1 0.00 0.00 2.02; F2 0.53 1.49 3.00; F3 -1.39 -0.39 3.17; O4 0.31 -1.82 1.50; O5 1.93 0.18 1.14; Mo(s) -1.01 -1.66 -0.15; Mo(s) -1.77 0.93 0.16; Mo(s) 1.68 -1.56 -0.10; Mo(s) 0.86 1.08 -0.34; Mo(s) 3.51 1.06 -0.06; O(l) 3.01 -2.46 1.11; O(l) 4.83 0.12 1.09; O(l) -1.45 2.66 1.14"}, "doubts": ["Some of these results are doubtful; see the notes after them."], "notes_on_the_results": {"doubts": ["On PET-MAD 37 of 112 starts of MoO2F2* on the clean face broke up, so it may split as it lands. Its state is only the lowest that stayed whole."]}, "run_times": ["a search for a fragment's layers with the learned potential PET-MAD (89 atoms): 1,288 s on 16 vCPUs (AMD EPYC).", "anneals by molecular dynamics, and relaxations with a learned potential, and not DFT (76 atoms): 125 s on one shared H100.", "relaxations with a learned potential, and not DFT, 2 runs (76 to 81 atoms): 1 to 2 s each on one shared H100.", "rev-vdW-DF2 relaxation of a slab in our DFT code, 11 runs (76 to 81 atoms): 40 to 297 s each on 16 vCPUs (AMD EPYC, Intel Xeon).", "rev-vdW-DF2 single point on a slab in our DFT code, with a search for lower electronic states, 5 runs (76 to 81 atoms): 20 to 665 s each on 16 vCPUs (AMD EPYC, Intel Xeon).", "a search for a fragment's poses with the learned potential PET-MAD (69 atoms): 888 s on 16 vCPUs (AMD EPYC).", "a search for a fragment's poses among spectators with the learned potential PET-MAD (81 atoms): 462 s on 16 vCPUs (Intel Xeon).", "r²SCAN+rVV10 single point on a slab in our DFT code, with a search for lower electronic states, 3 runs (76 to 81 atoms): 150 to 201 s each on 16 vCPUs (AMD EPYC).", "optB88-vdW single point on a slab in our DFT code, with a search for lower electronic states, 3 runs (76 to 81 atoms): 68 to 141 s each on 16 vCPUs (AMD EPYC, Intel Xeon).", "RPBE single point on a slab in our DFT code, with a search for lower electronic states, 3 runs (76 to 81 atoms): 35 to 97 s each on 16 vCPUs (AMD EPYC, Intel Xeon).", "rev-vdW-DF2 force constants of an adsorbate by finite differences in our DFT code (81 atoms): 1,015 s on 16 vCPUs (Intel Xeon).", "rev-vdW-DF2 relaxation with a molecule's height held in our DFT code, with the learned potential PET-MAD choosing the steps, 2 runs (81 atoms): 379 to 449 s each on 16 vCPUs (Intel Xeon)."]}